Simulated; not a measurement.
{"formula": "MnCO3", "space_group": "R-3c", "property": "relaxed structure and ground state", "method": {"name": "BLYP", "program": "dft", "in_general": "The crystal is relaxed with density functional theory in a plane-wave PAW code, using BLYP, a GGA functional, with spin. DFT starts from a learned potential's guess (PET-MAD or PET-OMat) where that lies near the starting structure, and from the starting structure too where the guess goes far. A few collinear magnetic orders are tried wherever a moment survives, and the relaxation keeps the starting symmetry unless such an order lowers it. All this is at 0 K, for perfectly ordered crystals, without zero-point energy, spin–orbit coupling, a Hubbard U or long-range dispersion forces."}, "structure": {"cell": {"a": 4.849, "c": 16.058}, "sites": [["Mn", "6b", 0, 0, 0], ["C", "6a", 0, 0, 0.25], ["O", "18e", 0.268, 0, 0.25]], "relaxed_in": "BLYP", "starting_structure": "a measured one from the Crystallography Open Database", "before_relaxation": {"space_group": "R-3c", "cell": {"a": 4.773, "c": 15.642}, "sites": [["Mn", "6b", 0, 0, 0], ["C", "6a", 0, 0, 0.25], ["O", "18e", 0.2695, 0, 0.25]]}}, "values": {"volume_Å3_per_atom": 10.9, "density_g_per_cm3": 3.5, "formation_energy_eV_per_atom": -1.46, "band_gap_eV": 2.35, "least_direct_gap_eV": 2.39, "magnetic_order": "antiferromagnetic", "net_spin_moment_μB_per_formula_unit": 0.0, "largest_atomic_spin_moment_μB": 4.23}, "measured": ["Measured at an unlisted temperature: a = 4.773 Å and c = 15.642 Å (Maslen et al., Acta Crystallographica B, 1995; COD 2101387). The relaxed volume is 6.0% larger. In the measured cell, the relaxed fractional coordinates put every atom within 0.01 Å of its measured place."], "notes_on_the_results": {"notes": ["Relaxed MnCO₃: space group R-3c, 10 atoms in the primitive cell, 10.90 Å³ per atom, 3.50 g/cm³", "Neighbours: Mn has 6 O at 2.24 Å [MnO₆ octahedron]. C has 3 O at 1.30 Å. O has 1 C at 1.30 Å and 2 Mn at 2.24 Å. The shortest Mn–Mn distance is 3.87 Å.", "Formation energy: −1.460 eV per atom, from α-Mn (space group I-43m, taken as ferrimagnetic, unlike the real metal), graphite (space group P6_3/mmc) and O₂ molecules.", "Magnetism: antiferromagnetic, with no net moment. Spins are opposed in all of the Mn–Mn pairs at 3.87 Å and in none at 4.85 Å. The spins form alternating (001) layers, 2.7 Å apart. The moments within atomic spheres, whose radii are about 0.4 of each atom's shortest bond and so grow with it, are Mn ±4.23 μB.", "This is the lowest state found from six collinear starts. On the structure relaxed from parallel spins, rougher runs with fewer k-points give the states these energies in meV per Mn, by the share of Mn–Mn pairs that are opposed: this order (all at 3.87 Å and none at 4.85 Å), −36; 2/3 at 3.87 Å and 2/3 at 4.85 Å, −25; half at 3.87 Å and 2/3 at 4.85 Å, −22; 1/3 at 3.87 Å and 2/3 at 4.85 Å, −19.4; parallel, 0. With the full k-points, and relaxed only where that promised a gain, this state lies 36 meV per Mn below parallel spins. Relaxing this order promised next to no gain, so its structure is the one to which the parallel start relaxed. The list leaves out further states, from −18.3 up.", "Band gap (BLYP): 2.35 eV, indirect, from the zone-boundary point k = (0.5, 0, 0.5) to the zone-boundary point k = (0, 0, 1.5). The least direct gap is 2.39 eV, at the zone-boundary point k = (0, 0, 1.5). Here k is in the reciprocal axes of the conventional cell."]}, "run_times": {"this_calculation": ["BLYP single point, 9 runs (spin-polarised): from 4 s (10 atoms, 4×4×4 k-mesh, light settings) to 24 s (10 atoms, 432 k-points) on 4 vCPUs (Intel Xeon), summing to 2.3 min.", "BLYP relaxation (10 atoms, 108 k-points, spin-polarised, 7 steps): 22 s on 4 vCPUs (Intel Xeon).", "BLYP single point with band energies (10 atoms, 432 k-points, bands at 140 k-points, spin-polarised): 4 s on 16 vCPUs (AMD EPYC).", "BLYP single point with band energies (10 atoms, 432 k-points, bands at 52 k-points, spin-polarised): 24 s on 4 vCPUs (Intel Xeon).", "Together these used 13 vCPU-minutes."]}}